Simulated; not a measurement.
{"formula": "BaPtP", "space_group": "P2_13", "property": "optical response and colour of a metal", "method": {"name": "r²SCAN", "program": "dft", "known_error": "In our tests on 21 metals, its reflectance near 633 nm missed the measured one by 4 percentage points in the median, but by 19 to 28 in copper, TiN and AuAl₂, and in an earlier test by 38 in VN."}, "notes": ["The spectrum is that of independent particles, without local fields or spin–orbit coupling. The free electrons' damping isn't calculated, but taken as 0.1 eV. The transitions between bands are smeared by 0.1 eV, and their lifetimes, which would smooth peaks and dips, are left out.", "A reflectance is a flat surface's at normal incidence, and the colour is that of its mirror reflection in daylight. They and ε are means over polarisations. The film is free-standing and has that mean ε, and the sunlight is AM1.5G. The sphere is far smaller than the wavelength, and a value for a range is a mean over photon energy.", "The lowest plasmon is taken as the first energy at which ε₁ rises through zero with an ε₂ under 2, or under 5 if that zero is sharp. The strongest peak of energy loss can lie far higher. Over 8 eV ε₁ often grazes zero, so the plasmon can be many eV wide, and another zero could have counted. Its energy hasn't been tested against measurement."], "caution": "The crystal's structure or ground state is in some doubt; see the notes after the results.", "structure": {"cell": {"a": 6.57}, "sites": [["Ba", "4a", 0.1117, 0.1117, 0.1117], ["Pt", "4a", 0.4002, 0.4002, 0.4002], ["P", "4a", 0.8344, 0.8344, 0.8344]], "relaxed_in": "r²SCAN", "starting_structure": "a calculated one from the Materials Project"}, "values": {"unscreened_plasma_energy_of_free_electrons_eV": 1.69, "lowest_plasmon_eV": 12.4, "interband_onset_eV": null, "reflectance_percent": {"450 nm": 42, "550 nm": 42, "633 nm": 37, "650 nm": 36}, "permittivity_at_633_nm": {"ε1": 9.7, "ε2": 9.9}, "interband_ε2": {"0.5 eV": 42, "0.75 eV": 35, "1 eV": 15, "1.25 eV": 12, "1.5 eV": 8.7, "2 eV": 11, "3 eV": 11, "5 eV": 5.7}, "colour_CIELAB": {"L*": 70, "a*": -3, "b*": 0, "C*": 3}, "sunlight_absorbed_by_an_opaque_piece_percent": 58, "daylight_through_a_10_nm_film_percent": 33, "absorption_of_a_small_sphere_in_water_um2_per_um3": {"400 to 700 nm": 14, "700 to 1350 nm": 7.9}, "mean_interband_ε2_from_800_to_2500_nm": 21}, "ground_state": {"method": "r²SCAN", "program": "dft", "energy_above_hull_meV_per_atom": 0, "magnetic_order": "none"}, "notes_on_the_results": {"notes": ["The mean ε₁ first rises through zero at 0.24 eV, but with an ε₂ of 45 that is too damped to count as a plasmon. The lowest zero that is sharp, or has little loss, is the plasmon at 12.40 eV.", "Up to 8 eV, the mean ε₂ of the transitions between bands has local peaks of 44 at 0.6 eV and 14 at 2.3 eV. It is already over 1 at 0.3 eV, the lowest energy that is looked at, so no onset is given. A clear window, in which it stays under 1 just above the plasmon, is looked for only where the plasmon lies under 5 eV.", "Between 0.5 and 5 eV, a small sphere of it in water absorbs with its most prominent peak at 1.36 eV, where its cross-section for each volume is 9.1 μm² per μm³ and ε is 4.2 + 10i. By 5 eV that cross-section has risen further, to 61. The sphere's plasmon needs ε₁ near −3.5 and a small ε₂.", "The remaining notes are on the crystal's structure and ground state.", "Learned potentials relaxed some other structures of this formula and put them higher, and DFT didn't calculate them, so one may still be lower."]}, "run_times": {"this_property": ["r²SCAN single point with independent-particle optics (12 atoms, 250 k-points, 120 empty bands): 23 min on 4 vCPUs (AMD EPYC)."]}}